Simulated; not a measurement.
{"formula": "Ba3InIr2O9", "space_group": "P6_3/mmc", "property": "plasma frequency and Fermi velocity", "method": {"name": "r²SCAN", "program": "The DFT code and BoltzTraP2 26.3.1", "known_error": "In our tests on 28 metals, its plasma frequencies missed the measured ones by 13% in the median and were mostly too high, most of all in the magnets Fe and FeSn, at 1.7 and 2.6 times the measured."}, "notes": ["BoltzTraP2 interpolated the bands from 260 irreducible k-points. The sums over the Fermi surface are at 300 K, without spin–orbit coupling. The plasma frequency is Drude's, unscreened. All electrons are taken to have one mean free path λ, which isn't calculated. Correlations that make electrons heavier are left out.", "These are the figures of the magnetic order that is given, and can change much with that order.", "The remaining notes are on the crystal's structure and ground state.", "Without a U, r²SCAN can turn an insulating oxide or halide with moments into a metal.", "r²SCAN can give a metal moments that are too large, or that the real one lacks, and can choose the wrong order."], "caution": "The crystal's structure or ground state is in some doubt; see the notes after the results.", "values": {"plasma_frequency_eV": 0.51, "rms_fermi_velocity_1e5_m_per_s": 0.85, "resistivity_times_mean_free_path_1e-16_ohm_m2": 173, "lowest_plasma_frequency_eV": 0.36, "highest_plasma_frequency_eV": 0.56, "resistivity_times_mean_free_path_along_best_axis_1e-16_ohm_m2": 137, "resistivity_times_mean_free_path_along_worst_axis_1e-16_ohm_m2": 357}, "structure": {"cell": {"a": 5.827, "c": 14.366}, "sites": [["Ba", "2b", 0, 0, 0.25], ["Ba", "4f", "1/3", "2/3", 0.0876], ["In", "2a", 0, 0, 0], ["Ir", "4f", "1/3", "2/3", 0.6637], ["O", "6h", 0.5088, 0.0176, 0.25], ["O", "12k", 0.1736, 0.3472, 0.5845]], "relaxed_in": "r²SCAN", "starting_structure": "a calculated one from the Materials Project"}, "ground_state": {"method": "r²SCAN", "program": "dft", "energy_above_hull_meV_per_atom": 0, "magnetic_order": "antiferromagnetic", "kind_of_order_is_decided_in_this_method": false}, "notes_on_the_results": {"notes": ["The plasma frequency is 0.56 eV in the ab plane and 0.36 along c, with a root mean square of 0.51. On their own k-mesh, these sums have 0.19 states per eV and atom at the Fermi level.", "The resistivity times λ is 137 × 10⁻¹⁶ Ω m² in the ab plane and 357 along c, with a harmonic mean of 173.", "The remaining notes are on the crystal's structure and ground state.", "The magnetic order is undecided, since the lowest states are too close to rank with confidence."]}, "run_times": {"this_property": ["r²SCAN single point with band energies, 7 runs (30 atoms, 324 k-points, spin-polarised): from 37 s (bands at 48 k-points) to 5.4 min (bands at 320 k-points) on 16 vCPUs, summing to 17 min.", "BoltzTraP2, band interpolation and Boltzmann transport, 4 runs (30 atoms, 14 bands): from 4 s (30 irreducible k-points) to 7 s (260 irreducible k-points) on 4 vCPUs (Intel Xeon), summing to 20 s.", "Together these used 4.6 vCPU-hours."]}}